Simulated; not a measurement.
{"formula": "ZrS2", "space_group": "R-3m", "property": "point defect", "of": {"defect": "O on S's site", "site": ["S", "6c", 0, 0, 0.2104]}, "method": {"name": "DD-RSH-CAM supercell at one k-point, with the atoms held where r²SCAN+rVV10 left them after a search in PBEsol, and corrected for its size", "program": "VASP 6.6.1, with our DFT code for the band gap and the permittivities, and pydefect 0.10.1 for the correction"}, "notes": ["Charges from +2 to −2 were calculated, in a supercell of 48 atoms whose images lie 9.7 Å apart. There, at one mean-value k-point, away from Γ, VASP relaxed 18 defect structures with PBEsol, and then, with r²SCAN+rVV10, the best at each charge that the defect held. A relaxation stops, often at its first step in the second functional, once it is predicted to gain under 4 meV more in the first or 8 meV in the second, and that gain is counted. One that runs out of steps may have up to 50 meV left. The size correction (after Kumagai and Oba) uses a static permittivity of 6 to 43 by axis. Of two sites it is on the one that is lowest at a charge of 0, by 0.03 eV in PBEsol. Its other charges were started only there, and on another site its levels may differ.", "VASP then ran DD-RSH-CAM on one of the defect's structures and on the perfect cell, with the atoms held. Those are the states that were stable in r²SCAN or might become so, and the hybrid hasn't tested any other charge. The valence-band top is the perfect cell's highest level, moved by r²SCAN's step from its k-point to the true top, and the gap of 1.8 eV is DD-RSH-CAM's by our DFT code. DD-RSH-CAM's share of exact exchange falls from 100% at short range to 13% at long range, which is the inverse of the crystal's electronic permittivity, and is half way between at 0.4 Å. Where a band edge is made of d levels whose shell isn't full, DD-RSH-CAM's gap can be far too wide: by 1 to 3 eV in the monoxides from MnO to NiO (Liu et al., 2020, J. Phys.: Condens. Matter 32, 015502). In our tests it is 0.7 eV too wide in TiO₂, whose shell is empty, and in LiCoO₂, whose cobalt has no moment, it is 6.5 eV where HSE06 gives 4.2.", "An electron that might trap itself beside it wasn't sought. Only the nearest neighbours are listed, so longer bonds may be left out.", "The remaining notes are on the crystal's structure and ground state.", "The gap in r²SCAN+rVV10 is typically 20 to 30% too narrow, by our tests."], "values": {"host_band_gap_eV": 1.82, "stable_charges": [0], "transition_levels": []}, "structure": {"cell": {"a": 3.676, "c": 35.553}, "sites": [["Zr", "6c", 0, 0, 0.0824], ["S", "6c", 0, 0, 0.2104], ["S", "6c", 0, 0, 0.3752]], "relaxed_in": "r²SCAN+rVV10", "starting_structure": "a calculated one from the Alexandria database"}, "ground_state": {"method": "r²SCAN+rVV10", "program": "our DFT code", "energy_above_hull_meV_per_atom": 0, "magnetic_order": "none"}, "notes_on_the_results": {"notes": ["The defect is neutral at every Fermi level, with no level found in the gap. No positive state was found to be stable in the gap. No negative state was found to be stable in the gap.", "Counting from the valence-band top, the study from r²SCAN+rVV10's energies, in HSE06's gap of 1.6 eV, has no level in the gap.", "At a charge of 0, it has 3 Zr at 2.12 Å, where S had 3 Zr at 2.57 Å, and lies 0.7 Å off the site."], "on_the_method": {"known_error": "This sort of defect wasn't checked systematically, but donors' levels deeper than 0.1 eV were 0.4 eV from measured ones on average, and anion vacancies' 0.2 eV."}}, "run_times": {"this_property": ["Our DFT code, r²SCAN DFPT permittivity and Born charges with their ground state (6 atoms, 121 k-points, 392-point k-mesh for the density and further k-points of its own for the field's response): 46 s on 4 vCPUs (AMD EPYC).", "Our DFT code, RPA@r²SCAN dielectric matrix at one q-point with its ground state (6 atoms, 16 k-points, 1,245 empty bands, 150 eV screening cutoff): 23 s on 16 vCPUs (Intel Xeon).", "Our DFT code, DD-RSH-CAM single point (6 atoms, 121 k-points): 36 s on 16 vCPUs (Intel Xeon).", "Our DFT code, DD-RSH-CAM's screened stand-in single point with band energies, 2 runs (6 atoms, 121 k-points): 60 s (bands at 2 k-points) and 61 s (bands at 1 k-point) on 16 vCPUs (Intel Xeon).", "Our DFT code, r²SCAN single point, 2 runs (6 atoms): 6 s (100 k-points) and 7 s (338 k-points) on 4 vCPUs (AMD EPYC).", "Our DFT code, r²SCAN single point with band energies, 3 runs (6 atoms, 100 k-points): from 5 s (bands at 8 k-points) to 9 s (bands at 61 k-points) on 4 vCPUs (AMD EPYC), summing to 20 s.", "Our DFT code, HSE06 single point with band energies, 2 runs (6 atoms, 121 k-points): 61 s (bands at 1 k-point) and 64 s (bands at 2 k-points) on 16 vCPUs (Intel Xeon).", "Our DFT code, r²SCAN single point with band energies (6 atoms, 128 k-points, bands at 4 k-points): 9 s on 4 vCPUs (Intel Xeon).", "Our DFT code, r²SCAN DFPT Γ-point phonons, permittivity and Born charges with their ground state (6 atoms, 121 k-points, 392-point k-mesh for the density and further k-points of its own for the field's response): 33 s on 16 vCPUs (Intel Xeon).", "pydefect, finite-size charge corrections, 16 runs: 2 to 3 s each on 4 vCPUs (Intel Xeon), summing to 34 s.", "Its runs, timed or not, include those on the perfect crystal, and the semilocal search for the defect's structures."]}}